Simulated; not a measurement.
{"formula": "La2Au3Al", "space_group": "Fmmm", "property": "plasma frequency and Fermi velocity", "method": {"name": "r²SCAN", "program": "The DFT code and BoltzTraP2 26.3.1", "known_error": "In our tests on 28 metals, its plasma frequencies missed the measured ones by 13% in the median and were mostly too high, most of all in the magnets Fe and FeSn, at 1.7 and 2.6 times the measured."}, "notes": ["BoltzTraP2 interpolated the bands from 2293 irreducible k-points. The sums over the Fermi surface are at 300 K, without spin–orbit coupling. The plasma frequency is Drude's, unscreened. All electrons are taken to have one mean free path λ, which isn't calculated. Correlations that make electrons heavier are left out."], "caution": "The crystal's structure or ground state is in some doubt; see the notes after the results.", "structure": {"cell": {"a": 7.652, "b": 9.327, "c": 16.239}, "sites": [["La", "8f", 0.25, 0.25, 0.25], ["La", "8g", 0.2376, 0, 0], ["Au", "8i", 0, 0, 0.1751], ["Au", "16m", 0, 0.2359, 0.4135], ["Al", "8i", 0, 0, 0.3342]], "relaxed_in": "r²SCAN", "starting_structure": "a calculated one from the Alexandria database"}, "values": {"plasma_frequency_eV": 3.75, "rms_fermi_velocity_1e5_m_per_s": 4.03, "resistivity_times_mean_free_path_1e-16_ohm_m2": 15.8, "lowest_plasma_frequency_eV": 3.68, "highest_plasma_frequency_eV": 3.78, "resistivity_times_mean_free_path_along_best_axis_1e-16_ohm_m2": 14.4, "resistivity_times_mean_free_path_along_worst_axis_1e-16_ohm_m2": 18.0}, "ground_state": {"method": "r²SCAN", "program": "dft", "energy_above_hull_meV_per_atom": 31, "magnetic_order": "none"}, "notes_on_the_results": {"notes": ["The plasma frequency is 3.78 eV along c, 3.78 along a and 3.68 along b, with a root mean square of 3.75. On their own k-mesh, these sums have 0.80 states per eV and atom at the Fermi level.", "The resistivity times λ is 14.4 × 10⁻¹⁶ Ω m² along a, 15.5 along b and 18.0 along c, with a harmonic mean of 15.8.", "The remaining notes are on the crystal's structure and ground state.", "Another structure of this formula, one from OQMD in space group Pmm2, lies 23 meV per atom below the crystal."]}, "run_times": {"this_property": ["r²SCAN single point with band energies, 11 runs (12 atoms, 189 k-points): from 16 s (bands at 56 k-points) to 96 s (bands at 861 k-points) on 16 vCPUs (Intel Xeon), summing to 9.9 min.", "BoltzTraP2, band interpolation and Boltzmann transport, 5 runs (12 atoms, 8 bands): from 3 s (56 irreducible k-points) to 32 s (2,293 irreducible k-points) on 4 vCPUs (AMD EPYC), summing to 49 s.", "Together these used 2.7 vCPU-hours."]}}